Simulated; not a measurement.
{"title": "On bare α-Al₂O₃(0001), one Al atom takes 3 Cl and then 1 NMe₃", "sort": "ligand addition", "process": "A model of a step in thermal atomic layer etching. Materials and reagents are varied systematically, so this pair needn't be a known or workable etch.", "surface": "bare α-Al₂O₃(0001). The reacting atom is one of the top Al atoms, chosen for its low coordination. It starts with 3 O as neighbours.", "notation": "Each energy is that of its equation's right side less the left, so it's negative where energy is released. What isn't in square brackets is a gas. NMe₃ is trimethylamine.", "series": [{"series": "On oxides, a metal atom takes 3 Cl and then 1 NMe₃", "what_changes": "the surface", "here": "bare α-Al₂O₃(0001)"}, {"series": "On bare α-Al₂O₃(0001), one Al atom takes 3 Cl and then 1 of a neutral base", "what_changes": "the ligand", "here": "NMe₃"}, {"series": "On bare α-Al₂O₃(0001), one Al atom takes 3 Cl and then one NMe₃ after another", "what_changes": "their number", "here": 1}], "method": {"slab": "The slab was cut from the bulk crystal, with 4 Al–O₃–Al layers, of which the lowest is held. Its back is bare and relaxed. For this record DFT relaxed all but the 35 held atoms of the slab's 140 (Al₅₆O₈₄), in a periodic cell of 12.58 by 12.58 Å at 120° (1.37 nm²) that is 27.5 Å high.", "dft": "Plane-wave PAW DFT in our DFT code, with a cutoff of 570 eV (around which the plane waves fade out), the Γ point alone, Gaussian smearing of 0.02 eV and a dipole correction. Each gas is one molecule in a box, at the same cutoff. Structures were converged on r²SCAN+rVV10's own forces, to 0.03 eV/Å unless a doubt says otherwise, by our optimiser, in which a learned potential only chooses the next point. Each energy is then a single point with a search for lower electronic states, magnetic ones included. The values in HSE06-D3(BJ), rev-vdW-DF2, RPBE and ωB97M-V are such single points on r²SCAN+rVV10's structures, and not those methods' own minima or saddles. RPBE has no dispersion term, so can put a state that dispersion binds, as it does a large adsorbed molecule, far too high.", "search": "Each changed surface was searched with the potential PET-MAD-S 1.6, learned from r²SCAN without spin, with D3(BJ) added, in 480 to 768 relaxations from random starts, short hot dynamics, ligands placed anew, hops of anions and hops of protons. Only forms in which every ligand is whole and bonded to the reacting atom, and no other metal atom has moved by over 1.6 Å, were counted. Those counts include a deeper search, from new starts and with more moves of anions, for the surface with 3 Cl on its Al atom and 3 H on its O atoms, the surface with 3 Cl and 1 NMe₃ on its Al atom and 3 H on its O atoms and the surface without its Al atom and with 3 H in its place. Some of its starts had the Cl and OH where other ligands' searches had put them. The vacancy was also searched without the limit on moves, which gained 0.1 eV at most. Molecules' shapes and spins were searched with the learned potential OrbMol-v2. DFT relaxed the lowest one or few of each, and its own lowest is given. A lower form may exist.", "crystal": "The bulk crystal is Al₂O₃ in the space group R-3c, relaxed in r²SCAN+rVV10, with a 5×5×5 mesh of k-points."}, "known_errors": ["This sort of step hasn't been checked against measurements on surfaces.", "A search with twice the effort and another seed led DFT to a form of one of the changed surfaces over 0.1 eV lower in 11 of 46 repeated cases (by up to 1.33 eV). Those repeats were made without any deeper search. On halides, slabs with 1.5 to 2.1 times the atoms changed 12 cases' energies by 0.076 eV on average (2.1% of their mean size), and by at most 0.22. VASP, on the same structures and where it found the same total moments, changed 26 cases' energies by 0.035 eV on average (1.3% of their mean size), and by at most 0.18. A finer k-mesh changed 24 cases' energies by 0.007 eV on average (0.2% of their mean size), and by at most 0.08.", "With two or more ligands on the atom, one search alone can miss a far lower form. ", "Molecules and crystals passed our check of the changes between like cases, against measured or tabulated enthalpies, which include the vibrations that these energies lack. r²SCAN+rVV10's mean errors, with their shares of the enthalpies' mean size, were 0.17 eV (5%) for 19 sublimations of halides, 0.10 eV (9%) for 13 gaseous dimers and adducts, 0.31 eV (33%) for 9 gas reactions that each exchange two to four F for Cl (half of it from InF₃ alone) and 0.33 eV (35%) for 4 reactions that form gaseous acetylacetonates. In the first two groups its values mostly lie above the enthalpies. On r²SCAN+rVV10's structures the four shares were 4, 8, 50 and 52% in HSE06-D3(BJ); 11, 10, 39 and 46% in rev-vdW-DF2; 43, 42, 41 and 53% in RPBE; 4, 5, 35 and 24% in ωB97M-V.", "Energies are electronic ones, extrapolated to no smearing, with no zero-point, thermal or entropy terms and no spin–orbit coupling. They hold for this slab and coverage, and the slab's size wasn't varied for this case.", "These are differences between minima. No barrier was calculated, nor any decomposition of the ligands, and each gas is the one written molecule, though some would condense or form larger ones."], "values": [{"quantity": "energy to take up the last ligand", "definition": "[the surface with 3 Cl on its Al atom and 3 H on its O atoms] + NMe₃ → [the surface with 3 Cl and 1 NMe₃ on its Al atom and 3 H on its O atoms]", "eV": {"r²SCAN+rVV10": 1.34, "HSE06-D3(BJ)": 1.3, "rev-vdW-DF2": 1.35, "ωB97M-V": 1.25}}, {"quantity": "energy for the atom to leave with its ligands", "definition": "[the surface with 3 Cl and 1 NMe₃ on its Al atom and 3 H on its O atoms] → [the surface without its Al atom and with 3 H in its place] + AlCl₃(NMe₃)", "eV": {"r²SCAN+rVV10": 2.35, "HSE06-D3(BJ)": 2.62, "rev-vdW-DF2": 2.12, "ωB97M-V": 2.4}}, {"quantity": "energy of the whole removal from this site", "definition": "[the starting surface] + 3 HCl + NMe₃ → [the surface without its Al atom and with 3 H in its place] + AlCl₃(NMe₃)", "eV": {"r²SCAN+rVV10": -3.34, "HSE06-D3(BJ)": -3.12, "rev-vdW-DF2": -2.99, "RPBE": -2.53, "ωB97M-V": -3.21}, "agreement": "The 4 methods with dispersion agree on the sign, and span 0.35 eV, or 10% of r²SCAN+rVV10's value. RPBE, without dispersion, has the same sign as r²SCAN+rVV10."}, {"quantity": "energy of the whole removal from the bulk crystal", "definition": "[one Al atom's share of the bulk crystal] + 3 HCl + NMe₃ → AlCl₃(NMe₃) + 1.5 H₂O", "eV": {"r²SCAN+rVV10": -0.42, "HSE06-D3(BJ)": -0.35, "rev-vdW-DF2": -0.42, "RPBE": -0.83, "ωB97M-V": -0.37}, "agreement": "The 4 methods with dispersion agree on the sign, and span 0.07 eV, or 17% of r²SCAN+rVV10's value. RPBE, without dispersion, has the same sign as r²SCAN+rVV10."}], "notes": ["With 3 Cl, the Al atom has moved 5.6 Å from its site.", "In the search for the surface with 3 Cl and 1 NMe₃ on its Al atom and 3 H on its O atoms, the learned potential met a form 3.54 eV below its own lowest, in which a ligand was no longer bonded to the reacting atom, and which DFT didn't calculate. That form was passed over, so the state may be metastable.", "With 3 Cl and 1 NMe₃, the Al atom has moved 6.3 Å from its site, and is already partly removed.", "In r²SCAN+rVV10 the last NMe₃'s uptake costs energy. Only forms that hold it on this Al atom were counted, so that state may be a forced one, whose energy includes the cost of opening the site, or a lower form was missed. The bonds that tie the atom to the surface fall from 3 to 1."], "states": {"about": "All of these are r²SCAN+rVV10's, unless a key names another method. An atom's number is its place in the cell, and a bonded neighbour is any atom within about 1.3 times the sum of the covalent radii. A slab's gap and edges are those of the whole thin slab at its k-points, surface states and underside included, so they aren't the material's own. Where a molecule has no bound empty level, its LUMO is a state of its box. The dipole is the whole cell's, and is positive where its positive end is on top. Numbers differ from state to state. Positions are those of the reacting atom, its ligands and their bonded neighbours, or of the atoms around a vacancy, with the vacuum along +z.", "each": [{"state": "the starting surface", "formula": "Al₅₆O₈₄", "bonded_neighbours_Å": {"Al139": "O130 1.69, O126 1.69, O118 1.69"}, "bonds_that_tie_it_to_the_surface_Å": {"Al139": [1.69, 1.69, 1.69]}, "bader_charges_e": {"Al139": 2.55}, "gap_eV": {"r²SCAN+rVV10": 5.37, "HSE06-D3(BJ)": 6.18}, "band_edges_from_the_vacuum_eV": {"r²SCAN+rVV10": {"highest_filled": -6.65, "lowest_empty": -1.28}, "HSE06-D3(BJ)": {"highest_filled": -7.37, "lowest_empty": -1.19}}, "dipole_e_Å": 0.01}, {"state": "the surface with 3 Cl on its Al atom and 3 H on its O atoms", "formula": "Al₅₆H₃O₈₄Cl₃", "other_starts_relaxed_by_dft_lie_higher_by_eV": [0.71, 1.08], "bonded_neighbours_Å": {"Al139": "O129 1.87, O115 1.88, O122 1.88, Cl144 2.38, Cl143 2.39, Cl146 2.40", "H141": "O130 0.97", "H142": "O118 0.96", "H145": "O126 0.96"}, "bonds_that_tie_it_to_the_surface_Å": {"Al139": [1.87, 1.88, 1.88]}, "ligands'_bonds_to_metal_atoms_Å": ["Cl: Cl143–Al138 2.25, Cl143–Al139 2.39", "Cl: Cl144–Al136 2.25, Cl144–Al139 2.38", "Cl: Cl146–Al135 2.25, Cl146–Al139 2.40"], "rise_from_its_starting_place_Å": 1.1, "bader_charges_e": {"Al139": 2.55, "Cl143": -0.84, "Cl144": -0.84, "Cl146": -0.84, "sum over the ligands": -2.52}, "gap_eV": {"r²SCAN+rVV10": 5.41, "HSE06-D3(BJ)": 6.24}, "dipole_e_Å": -0.27}, {"state": "the surface with 3 Cl and 1 NMe₃ on its Al atom and 3 H on its O atoms", "formula": "Al₅₆C₃H₁₂NO₈₄Cl₃", "other_starts_relaxed_by_dft_lie_higher_by_eV": [0.04, 0.09, 0.28, 0.78, 0.94, 0.99, 1.0, 1.06], "bonded_neighbours_Å": {"Al139": "O122 1.79, N147 2.18, Cl145 2.33, Cl146 2.34, Cl142 2.45", "H141": "O130 0.96", "H143": "O126 0.97", "H144": "O118 0.96"}, "bonds_that_tie_it_to_the_surface_Å": {"Al139": [1.79]}, "ligands'_bonds_to_metal_atoms_Å": ["Cl: Cl142–Al138 2.37, Cl142–Al139 2.45", "Cl: Cl145–Al136 2.29, Cl145–Al139 2.33", "Cl: Cl146–Al135 2.30, Cl146–Al139 2.34", "NMe₃: N147–Al139 2.18"], "rise_from_its_starting_place_Å": 1.9, "bader_charges_e": {"Al139": 2.5, "Cl142": -0.84, "Cl145": -0.85, "Cl146": -0.84, "N147": -1.18, "sum over the ligands": -2.5}, "gap_eV": {"r²SCAN+rVV10": 4.92, "HSE06-D3(BJ)": 5.83}, "band_edges_from_the_vacuum_eV": {"r²SCAN+rVV10": {"highest_filled": -6.06, "lowest_empty": -1.14}, "HSE06-D3(BJ)": {"highest_filled": -6.84, "lowest_empty": -1.01}}, "dipole_e_Å": 0.39}, {"state": "NMe₃", "formula": "C₃H₉N", "bader_charges_e": {"N1": -1.03}}, {"state": "the surface without its Al atom and with 3 H in its place", "formula": "Al₅₅H₃O₈₄", "bonded_neighbours_Å": {"H140": "O130 0.96", "H141": "O126 0.97", "H142": "O118 0.96", "O130": "H140 0.96, Al111 1.80, Al102 1.89", "O118": "H142 0.96, Al107 1.80, Al104 1.89", "O126": "H141 0.97, Al112 1.79, Al105 1.86"}, "gap_eV": {"r²SCAN+rVV10": 5.38, "HSE06-D3(BJ)": 6.21}, "dipole_e_Å": 0.02}, {"state": "AlCl₃(NMe₃)", "formula": "AlC₃H₉NCl₃", "bonded_neighbours_Å": {"Al1": "N5 2.00, Cl2 2.12, Cl3 2.12, Cl4 2.12"}, "bader_charges_e": {"Al1": 2.48, "Cl2": -0.83, "Cl3": -0.83, "Cl4": -0.83, "N5": -1.23}, "homo_lumo_gap_eV": {"r²SCAN+rVV10": 6.92, "HSE06-D3(BJ)": 7.23}}, {"state": "HCl", "formula": "HCl", "bonded_neighbours_Å": {"H1": "Cl2 1.28"}, "bader_charges_e": {"H1": 0.29, "Cl2": -0.29}}, {"state": "H₂O", "formula": "H₂O", "bonded_neighbours_Å": {"H1": "O2 0.96"}, "bader_charges_e": {"H1": 0.57, "O2": -1.14}}]}, "run_times": ["r²SCAN+rVV10 relaxation in our DFT code, with the learned potential PET-MAD choosing the steps, 15 runs (140 to 159 atoms): 36 to 144 s each on 16 vCPUs (AMD EPYC, Intel Xeon).", "r²SCAN+rVV10 single point in our DFT code, with a search for lower electronic states, 15 runs (140 to 159 atoms): 47 to 121 s each on 16 vCPUs (AMD EPYC, AMD EPYC 9755, Intel Xeon, Intel Xeon 6975P-C).", "search for low forms with the learned potential PET-MAD and D3(BJ), 23 runs (142 to 170 atoms): 1,371 to 8,160 s each on 16 vCPUs (AMD EPYC, Intel Xeon).", "search for low forms with the learned potential PET-MAD and D3(BJ) (140 atoms): 2,277 s on 32 vCPUs (Intel Xeon).", "rev-vdW-DF2 single point in our DFT code, with a search for lower electronic states, 5 runs (140 to 159 atoms): 32 to 62 s each on 16 vCPUs (AMD EPYC, Intel Xeon).", "RPBE single point in our DFT code, with a search for lower electronic states, 5 runs (140 to 159 atoms): 20 to 45 s each on 16 vCPUs (AMD EPYC, Intel Xeon).", "HSE06-D3(BJ) single point in our DFT code, with a search for lower electronic states, 3 runs (140 to 142 atoms): 14 to 16 s each on one H200.", "ωB97M-V single point in our DFT code, with a search for lower electronic states, 2 runs (140 to 142 atoms): 20 to 26 s each on one H200.", "HSE06-D3(BJ) single point in our DFT code, with a search for lower electronic states (146 atoms): 258 s on 16 vCPUs (AMD EPYC).", "ωB97M-V single point in our DFT code, with a search for lower electronic states (146 atoms): 1,210 s on 16 vCPUs (Intel Xeon).", "HSE06-D3(BJ) single point in our DFT code, with a search for lower electronic states (159 atoms): 17 s on one H100.", "ωB97M-V single point in our DFT code, with a search for lower electronic states, 2 runs (142 to 159 atoms): 30 to 31 s each on one H100.", "search for a molecule's low forms with the learned potential OrbMol-v2, 4 runs (2 to 17 atoms): 8 to 29 s each on 8 vCPUs (AMD EPYC, Intel Xeon).", "r²SCAN+rVV10 relaxation of a molecule in our DFT code, with the learned potential OrbMol-v2 choosing the steps, 4 runs (2 to 17 atoms): 13 to 39 s each on 16 vCPUs (AMD EPYC).", "r²SCAN+rVV10 single point of a molecule in our DFT code, with a search for lower electronic states, 4 runs (2 to 17 atoms): 32 to 75 s each on 8 vCPUs (AMD EPYC, AMD EPYC 9755).", "rev-vdW-DF2 single point of a molecule in our DFT code, with a search for lower electronic states, 4 runs (2 to 17 atoms): 18 to 127 s each on 8 vCPUs (AMD EPYC, Intel Xeon).", "RPBE single point of a molecule in our DFT code, with a search for lower electronic states, 4 runs (2 to 17 atoms): 9 to 73 s each on 8 vCPUs (AMD EPYC, Intel Xeon).", "HSE06-D3(BJ) single point of a molecule in our DFT code, with a search for lower electronic states, 3 runs (2 to 13 atoms): 17 to 30 s each on 8 vCPUs (AMD EPYC).", "ωB97M-V single point of a molecule in our DFT code, with a search for lower electronic states, 3 runs (2 to 13 atoms): 60 to 89 s each on 8 vCPUs (AMD EPYC).", "HSE06-D3(BJ) single point of a molecule in our DFT code, with a search for lower electronic states (17 atoms): 18 s on one H100.", "ωB97M-V single point of a molecule in our DFT code, with a search for lower electronic states (17 atoms): 18 s on one H100.", "r²SCAN+rVV10 single point of the bulk crystal in our DFT code, with a search for lower electronic states (10 atoms): 4 s on 16 vCPUs (AMD EPYC).", "rev-vdW-DF2 single point of the bulk crystal in our DFT code, with a search for lower electronic states (10 atoms): 5 s on 16 vCPUs (AMD EPYC).", "RPBE single point of the bulk crystal in our DFT code, with a search for lower electronic states (10 atoms): 4 s on 16 vCPUs (AMD EPYC).", "HSE06-D3(BJ) single point of the bulk crystal in our DFT code, with a search for lower electronic states (10 atoms): 13 s on one H200.", "ωB97M-V single point of the bulk crystal in our DFT code, with a search for lower electronic states (10 atoms): 15 s on one H200."]}